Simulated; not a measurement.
{"formula": "Ag3Pd3Te8", "space_group": "R-3m", "property": "electric field gradients and quadrupole couplings", "method": {"name": "r²SCAN+rVV10", "program": "our DFT code", "known_error": "In our tests on 74 crystals, 83 quadrupole couplings of various elements lay typically 10% from the measured ones, and within 25% four times in five, though small ones can be far off."}, "notes": ["The gradients are for atoms at rest. Vzz is the tensor's principal value of largest size. A coupling is the size of eQVzz/h, for the isotope's tabulated quadrupole moment Q (Stone, IAEA, INDC(NDS)-0833, 2021). A site's number counts its element's sites in the structure's order.", "Spin–orbit coupling is left out, which can move the gradients at and beside Te. In our tests it moved some heavy elements' by next to nothing, and Bi's in Bi₂Se₃ by over half.", "The gradient at Pd is what is left of large parts that cancel. In our repeats of gradients over 0.3 × 10²¹ V/m² that passed our other checks, our DFT code's and VASP's sizes differed by over a quarter at 3 of 36 sites of Pd and 12 of 55 of Pt."], "caution": "Some of these results are doubtful; see the notes after them.", "structure": {"cell": {"a": 8.105, "c": 19.92}, "sites": [["Ag", "3a", 0, 0, 0], ["Ag", "6c", 0, 0, 0.3747], ["Pd", "9d", 0.5, 0, 0.5], ["Te", "6c", 0, 0, 0.2365], ["Te", "18h", 0.1529, 0.8471, 0.0917]], "relaxed_in": "r²SCAN+rVV10", "starting_structure": "a calculated one from the Alexandria database"}, "values": {"sites": {"Ag1": {"Vzz_1e21_V_per_m2": -1.95, "asymmetry": 0.0}, "Ag2": {"Vzz_1e21_V_per_m2": -1.3, "asymmetry": 0.0}, "Pd": {"Vzz_1e21_V_per_m2": -2.3, "asymmetry": 0.46, "Vzz_axis": "at 50° to its shortest bond (to Te)", "isotope": "105Pd", "quadrupole_coupling_size_MHz": 36.6, "highest_NQR_line_MHz": 10.6}, "Te1": {"Vzz_1e21_V_per_m2": null}, "Te2": {"Vzz_1e21_V_per_m2": -10.1, "asymmetry": 0.04}}}, "ground_state": {"method": "r²SCAN+rVV10", "program": "our DFT code", "energy_above_hull_meV_per_atom": 111, "magnetic_order": "none"}, "notes_on_the_results": {"notes": ["In 10²¹ V/m², Vzz comes out as −1.0 (asymmetry 0.00) at Te1. That isn't given as a value, since it changes much with the k-points.", "At Pd, a coarser mesh of k-points changes the gradient by 8%.", "By Löwdin's projections, Pd's d orbitals hold 9.14 electrons, and dxy + dx²−y² − (dxz + dyz)/2 − dz² is 0.00, with z along the axis of Vzz. These counts move charge from anions to cations, so they compare only between sites with like neighbours, and to about 0.03 electron. A positive imbalance makes Vzz more positive, but uneven p orbitals, which aren't counted, often outweigh it.", "At Ag1, Ag2 and Te2, a coarser mesh of k-points may change the gradient by up to a quarter, or by 0.04 × 10²¹ V/m² where it is small."]}, "run_times": {"this_property": ["Our DFT code, r²SCAN+rVV10 single point with electric field gradients, 2 runs (14 atoms): 19 s (6×6×6 k-mesh) and 46 s (8×8×8 k-mesh) on 16 vCPUs (Intel Xeon).", "Our DFT code, r²SCAN+rVV10 single point (14 atoms, 6×6×6 k-mesh): 21 s on 16 vCPUs (Intel Xeon).", "Together these used 23 vCPU-minutes."]}}